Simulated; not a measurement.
{"formula": "RuOF3", "space_group": "P2_12_12_1", "property": "lattice thermal conductivity", "of": {"temperature_K": 600}, "method": {"name": "the phonons' Boltzmann equation with three-phonon, four-phonon and isotope scattering but none by spins, and wave-like tunnelling between branches, on forces from r²SCAN", "program": "The DFT code, phono3py 4.13 and FourPhonon 1.3, with our own scripts for the force constants", "known_error": "In our test of r²SCAN near 300 K on 44 crystals that are bonded in three dimensions, it lay typically 13% above single crystals' measured values and 50% above polycrystals', and one in ten was off by a factor of 2. None of those was a metal or a magnet, or held hydrogen."}, "notes": ["The crystal is taken as perfectly ordered, and any mixing of its elements on one kind of site, as in a solid solution, would usually lower the conductivity, and greatly if their masses differ widely.", "The conductivity is a mean over directions, for the perfect lattice as it is at 0 K, whether or not that survives to this temperature.", "The force constants were fitted to the forces in 70 randomly displaced supercells, with Born charges found by perturbation theory with PBEsol+U, on the crystal as relaxed in that, with a U of 3.5 eV on Ru.", "The forces are those of the antiferromagnetic state that was calculated, at 0 K. Heat that the spins carry is left out, and so is their scattering of phonons. That scattering would lower the lattice's part, above all where the spins are disordered. In our test at 300 K, MnF₂, MnO and MnTe, and NiO and Fe₂O₃ with a U, came out at 0.7 to 1.4 times their measured conductivities, but Cr₂O₃ at 3.4 times.", "The strongest bonds set the cubic forces' share, which says little of a loosely held atom.", "The carriers' medians are weighted by the heat that each mode carries, and that of the free path needn't be the product of the other two. These medians follow whichever modes still carry the heat, so more scattering can raise them.", "Branches are counted from the lowest at each wavevector.", "The phonons' mesh has 315 wavevectors, and a listed mode's share of the heat is that of all its equivalent wavevectors together. The modes nearest Γ also stand for the longer waves that the mesh misses, so their shares, and those of the lowest frequencies, depend on the mesh. The four-phonon rates are sampled at random, so the lifetime and share of a mode that is scattered mostly that way can be far off.", "Tunnelling between branches is in the conductivity, and is left out of the shares of the heat and of the medians.", "An element's sites are numbered in the order in which the structure lists them.", "The heat capacity and the diffusivity too are the vibrations' alone.", "Wavevectors q are in the reciprocal axes of the conventional cell.", "The remaining notes are on the crystal's structure and ground state.", "r²SCAN can choose the wrong magnetic order, or give one to a crystal that really has none."], "caution": "The crystal's structure or ground state is in some doubt; see the notes after the results.", "values": {"conductivity_W_per_m_K": 2.1, "conductivity_by_axis_W_per_m_K": {"a": 1.5, "b": 2.9, "c": 1.8}, "isotopically_pure_conductivity_W_per_m_K": 2.1, "conductivity_in_100_nm_grains_W_per_m_K": 1.8, "conductivity_by_axis_within_one_100_nm_grain_W_per_m_K": {"a": 1.3, "b": 2.5, "c": 1.5}, "frequency_below_which_heat_is_carried_in_100_nm_grains_cm-1": {"50%": 62, "90%": 307}, "percent_of_heat_by_the_lowest_three_branches_in_100_nm_grains": 63, "lattice_thermal_diffusivity_mm2_per_s": 0.65, "isochoric_heat_capacity_MJ_per_m3_K": 3.18, "heat_carriers": {"median_free_path_nm": 11, "median_speed_km_per_s": 2.4, "median_lifetime_ps": 4.0, "percent_of_heat_capacity_that_carries_half_the_heat": 0.83}, "frequency_below_which_heat_is_carried_cm-1": {"50%": 56, "90%": 274}, "percent_of_heat_by_frequency_cm-1": {"0 to 50": 41, "50 to 100": 34, "100 to 150": 8, "150 to 200": 5, "200 to 250": 1, "250 to 300": 2, "300 to 350": 2, "350 to 400": 2, "over 400": 5}, "percent_of_heat_by_branch": {"1": 25, "2": 24, "3": 20, "4": 5, "5": 3, "6": 2, "7 to 60": 21}, "modes_that_carry_the_most_heat": [{"branch": 2, "at": "q = (0, 1/7, 0)", "equivalent_wavevectors": 2, "frequency_cm-1": 27, "speed_km_per_s": 3.0, "lifetime_ps": 25, "percent_of_heat": 3.0}, {"branch": 3, "at": "q = (0, 1/7, 0)", "equivalent_wavevectors": 2, "frequency_cm-1": 45, "speed_km_per_s": 4.6, "lifetime_ps": 10, "percent_of_heat": 2.9}, {"branch": 1, "at": "q = (0, 0, 1/5)", "equivalent_wavevectors": 2, "frequency_cm-1": 21, "speed_km_per_s": 2.8, "lifetime_ps": 35, "percent_of_heat": 2.8}, {"branch": 1, "at": "q = (1/9, 1/7, 1/5)", "equivalent_wavevectors": 8, "frequency_cm-1": 35, "speed_km_per_s": 2.6, "lifetime_ps": 11, "percent_of_heat": 2.7}, {"branch": 3, "at": "q = (1/9, 1/7, 0)", "equivalent_wavevectors": 4, "frequency_cm-1": 52, "speed_km_per_s": 4.3, "lifetime_ps": 6.7, "percent_of_heat": 2.6}, {"branch": 3, "at": "q = (0, 1/7, 1/5)", "equivalent_wavevectors": 4, "frequency_cm-1": 56, "speed_km_per_s": 4.2, "lifetime_ps": 6.0, "percent_of_heat": 2.2}, {"branch": 2, "at": "q = (1/9, 0, 1/5)", "equivalent_wavevectors": 4, "frequency_cm-1": 28, "speed_km_per_s": 2.5, "lifetime_ps": 18, "percent_of_heat": 2.1}, {"branch": 1, "at": "q = (0, 1/7, 0)", "equivalent_wavevectors": 2, "frequency_cm-1": 24, "speed_km_per_s": 2.7, "lifetime_ps": 20, "percent_of_heat": 2.0}], "heat_capacity_weighted_anharmonic_linewidth_percent_of_frequency": 3.3, "that_linewidth_without_four_phonon_scattering_percent": 2.2, "cubic_forces_at_classical_thermal_displacements_percent_of_harmonic": 22, "four_phonon_percent_of_heat_carrying_phonons_scattering": 20, "tunnelling_percent_of_conductivity": 16}, "structure": {"cell": {"a": 4.95, "b": 5.409, "c": 8.999}, "sites": [["Ru", "4a", 0.1444, 0.1319, 0.1419], ["O", "4a", 0.0161, 0.4042, 0.2432], ["F", "4a", 0.0351, 0.8699, 0.7439], ["F", "4a", 0.18, 0.6361, 0.4956], ["F", "4a", 0.2221, 0.1111, 0.5179]], "relaxed_in": "r²SCAN", "starting_structure": "a guess, made by putting other elements into another crystal's structure, and relaxing or resizing it with learned potentials"}, "ground_state": {"method": "r²SCAN", "program": "dft", "energy_above_hull_meV_per_atom": 0, "magnetic_order": "antiferromagnetic"}, "notes_on_the_results": {"notes": ["The conductivity would be 26% higher without four-phonon scattering, and 1% lower in the relaxation-time approximation.", "Our own correction for the longest sound waves, which phono3py's mesh samples poorly, gives 13% of the conductivity.", "The grains' walls are taken to scatter every phonon. The conductivity in grains includes 0.34 W/(m K) of tunnelling, which was calculated again with the walls' scattering added to the modes' widths. The values by axis within one grain include tunnelling.", "Tunnelling isn't calculated again for the mean values without four-phonon scattering and with one isotope of each element, but is held at 0.34 W/(m K).", "By the fitted force constants, the lowest optical mode at Γ is 55 cm⁻¹, moving the atoms mostly along b, with 46% of its kinetic energy on Ru, 39% on F (26% on F1 and 11% on F3) and 15% on O; and the lowest mode of the waves that double the cell, at q = (0, 0, 1/2), is 44 cm⁻¹, moving the atoms mostly along b, with 55% of its kinetic energy on Ru, 32% on F (18% on F1) and 13% on O. A mode can be low because its atoms are heavy, so these shares needn't show which atom is held most loosely.", "A separate calculation of its harmonic spectrum, by frozen waves, found no imaginary mode at its own wavevectors.", "The remaining notes are on the crystal's structure and ground state.", "Without a U, the gap in r²SCAN of a compound with moments on an open d shell can be several times too narrow.", "The ground state leaves out spin–orbit coupling, which is strong on Ru, and can change or remove the moments, and with them the order and any gap."]}, "run_times": {"this_property": ["Drawing of randomly displaced supercells: 3 s on 4 vCPUs (AMD EPYC).", "r²SCAN single point, 74 runs (spin-polarised): from 18 s (60 atoms, 8 k-points) to 66 s (100 atoms, 12 k-points) on 16 vCPUs (AMD EPYC), summing to 46 min.", "PBEsol+U single point (20 atoms, 48 k-points, spin-polarised): 20 s on 4 vCPUs (AMD EPYC).", "PBEsol+U single point (20 atoms, 150 k-points, spin-polarised): 20 s on 16 vCPUs (AMD EPYC).", "PBEsol+U relaxation (20 atoms, 48 k-points, spin-polarised, 9 steps): 27 s on 16 vCPUs (AMD EPYC).", "PBEsol+U single point with band energies, 2 runs (20 atoms, 150 k-points, spin-polarised): 25 s (bands at 42 k-points) and 35 s (bands at 95 k-points) on 16 vCPUs (AMD EPYC).", "PBEsol+U DFPT permittivity and Born charges with their ground state (20 atoms, 90 k-points, further k-points of its own for the field's response, spin-polarised): 86 s on 16 vCPUs (AMD EPYC).", "phono3py and FourPhonon, phonon Boltzmann transport with three-phonon scattering and randomly sampled four-phonon processes, after a fit of force constants to given forces (20 atoms, 315 three-phonon q-points): 5.0 min on 16 vCPUs (AMD EPYC).", "Together these used 14 vCPU-hours."]}}